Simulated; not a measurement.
{"material": "Zn on AlAs(110)", "family": "semiconductors under one contact", "design": {"semiconductor": "AlAs", "face": "(110)", "contact": "Zn"}, "name": "Zn on AlAs(110)", "semiconductor": "AlAs", "semiconductor_face": "(110)", "contact": "Zn", "contact_structure": "hcp", "contact_space_group": "P6_3/mmc", "spin": "none, so any magnetic order is left out", "terminating_element": null, "segregated_element": null, "method": "Periodic cells of alternating semiconductor and contact, each with two interfaces and its own orientation of the contact, which takes the strain. The learned potential PET-MAD chose each cell's endings and arrangement. Our DFT code then relaxed all but the semiconductor's middle in r²SCAN (PAW, 480 eV). A barrier joins r²SCAN's Fermi level to the bulk's HSE06 band edges through the electrostatic potential in that middle, with spin–orbit coupling in the valence edge. It and the interface energy are means of the cell's two interfaces. The interface energy is against the bulk semiconductor and the strained contact, whose strain energy is the learned potential's, at the chemical potentials given, which are in the middle of any range that is left free, and against the pure element for any added atoms. That with no reservoir has each cell at the potentials that favour it least, of those that the two crystals allow. A relaxation has settled once its forces are under 0.12 eV/Å and the next step promises under 0.03 eV, or once they are under 0.35 eV/Å and two steps have gained under 0.03 eV.", "check_against_measurements": {"summary": "The calculated electron barriers were compared with 84 published values, for cleanly laid metals and a few silicides on 16 semiconductors, and their difference between two semiconductors under one contact was 0.42 eV off (root mean square), or 0.38 eV without two partly finished cases. Diamond, SiC, GaN and ZnO were then set aside, as their barriers had been 0.6 to 1.2 eV off in separate checks of changing the contact, and on the other eleven it was 0.30 eV off, against 0.58 eV for predicting none, with barriers that were 0.16 eV too low on average, and nearly 0.4 eV on ZnS, ZnTe and CdTe. The difference between two contacts on one III–V crystal was worse than predicting none, and so was that between two nitrides or other such compounds on Si or Ge. On Ge, counting a later comparison, six of the seven contacts that were calculated under 0.35 eV measure 0.49 to 0.60. The ordered alloys, InAs, GaSb, AlSb, AlP, BP, BAs, BeTe, CdSe, the polar faces of CdS, compound contacts on any of these but Si and Ge, hole barriers, interface energies and the effect of changing the face are unchecked.", "properties": {"electron barrier": {"bar": "missed, with an error in a change of 0.42 eV, against a bar of 0.40 and 1.50 for predicting no change, once two partly finished cases are counted", "least_change_taken_as_resolved": "0.45 eV"}}, "failed": {"a barrier's change between two contacts on one III–V crystal": "an error in a change of 0.22 eV, against a bar of 0.40 and 0.17 for predicting no change", "a barrier's change between two nitrides or other such compounds on Si or Ge": "an error in a change of 0.36 eV, against a bar of 0.40 and 0.26 for predicting no change"}}, "notes": ["arsenic's chemical potential is against its layers as r²SCAN relaxed them, which lie much further apart than in grey arsenic", "every interface is clean and at 0 K; the search lets the outer 3 to 4 Å of each crystal mix, which for a reactive metal can take up most or all of the contact, as that may be only 11 Å thick", "the search is short and can miss the lowest arrangement, and the barriers have no image lowering or band bending", "the k-mesh is shifted to leave out the zone's centre, so states at a band's very edge aren't sampled; a negative barrier means that the Fermi level lies in the band, and its size is rough", "VASP supplied the band edges' small steps from the k-mesh to the true extrema, and the spin–orbit shift"], "caution": "Some of these results are doubtful; see the notes after them.", "electron_barrier_eV": 0.96, "hole_barrier_eV": 1.03, "hse06_band_gap_eV": 1.99, "interface_energy_J_per_m2": 0.77, "interface_energy_with_no_reservoir_J_per_m2": 1.0, "values_are": "means over the cells", "cells_without_a_result": 0, "barrier_standard_error_eV": 0.08, "barrier_standard_error_is": "from the 0.14 eV by which such a contact's cells usually scatter", "chemical_potentials_against_the_elements_eV": {"Al": -0.63, "As": -0.63, "Zn": 0.0}, "cells": [{"contact_face": "(0001)", "contact_strains_percent": [5.2, -1.3], "area_angstrom2": 68.4, "formula": "Al36As39Zn60", "electron_barrier_eV": 0.97, "hole_barrier_eV": 1.02, "interface_energy_J_per_m2": 0.77, "rough_electron_barriers_at_the_semiconductors_upper_and_lower_faces_from_the_field_in_its_middle_eV": [1.03, 0.91], "k_mesh": [4, 4, 1], "largest_force_eV_per_angstrom": 0.038, "relaxation_settled": true, "thickest_mixed_layer_angstrom": 0.4, "contact_atoms": 60, "contact_atoms_over_3.6_angstrom_from_the_semiconductors": 42, "structure_from_the_learned_potential": {"lattice_angstrom": [[4.014, 5.676, 0.0], [-8.028, 5.676, 0.0], [2.911, -0.709, 38.938]], "species": ["Zn", "Zn", "Zn", "Zn", "Zn", "Zn", "Zn", "Zn", "Zn", "Zn", "Zn", "Zn", "Zn", "Zn", "Zn", "Zn", "Zn", "Zn", "As", "Al", "As", "Al", "Zn", "As", "As", "As", "As", "Al", "Al", "Al", "Al", "Al", "Al", "As", "As", "As", "Al", "As", "Al", "As", "Al", "As", "Al", "As", "Al", "As", "Al", "As", "Al", "As", "Al", "As", "Al", "As", "Al", "As", "Al", "As", "Al", "As", "Al", "As", "Al", "As", "Al", "As", "Al", "As", "Al", "As", "Al", "As", "Al", "As", "Al", "As", "Al", "As", "As", "As", "As", "Al", "Al", "Al", "Al", "Al", "Al", "As", "As", "As", "Zn", "As", "Zn", "Al", "As", "As", "Zn", "Zn", "Zn", "Zn", "Zn", "Zn", "Zn", "Zn", "Zn", "Zn", "Zn", "Zn", "Zn", "Zn", "Zn", "Zn", "Zn", "Zn", "Zn", "Zn", "Zn", "Zn", "Zn", "Zn", "Zn", "Zn", "Zn", "Zn", "Zn", "Zn", "Zn", "Zn", "Zn", "Zn", "Zn", "Zn", "Zn", "Zn", "Zn"], "cartesian_positions_angstrom": [[-4.822, 8.329, -16.332], [0.617, 2.057, -16.319], [-0.273, 6.817, -16.213], [-2.83, 6.203, -16.221], [-3.733, 3.74, -16.168], [-2.259, 8.852, -16.188], [-3.987, 10.818, -16.16], [-5.475, 5.681, -16.174], [-1.167, 4.078, -16.004], [1.521, 4.678, -15.959], [-2.685, 2.301, -14.416], [-6.122, 7.154, -14.208], [-1.636, 7.233, -14.149], [-4.037, 5.634, -14.019], [-3.826, 8.346, -14.018], [-0.217, 2.753, -13.991], [0.31, 5.677, -13.952], [2.987, 5.945, -13.914], [-4.064, 10.109, -12.119], [-2.011, 8.6, -12.054], [-3.967, 4.234, -12.102], [-5.994, 8.526, -12.033], [-1.96, 2.855, -11.944], [0.056, 4.326, -11.977], [-2.037, 7.136, -10.071], [-5.997, 7.072, -10.06], [2.021, 7.092, -10.033], [-3.994, 5.643, -10.07], [-4.02, 11.375, -9.986], [-0.006, 5.749, -9.967], [-6.018, 8.509, -8.038], [-2.007, 2.831, -8.026], [-2.002, 8.518, -8.024], [-4.007, 4.259, -8.042], [-0.004, 4.253, -8.029], [-4.009, 9.921, -8.026], [-4.014, 5.676, -6.021], [-2.007, 7.095, -6.021], [-8.028, 5.676, -6.021], [-6.021, 7.095, -6.021], [0.0, 5.676, -6.021], [-2.007, 1.419, -6.021], [-2.007, 8.514, -4.014], [-4.014, 4.257, -4.014], [-6.021, 8.514, -4.014], [-4.014, 9.934, -4.014], [-2.007, 2.838, -4.014], [0.0, 4.257, -4.014], [-4.014, 5.676, -2.007], [-2.007, 7.095, -2.007], [0.0, 0.0, -2.007], [-6.021, 7.095, -2.007], [0.0, 5.676, -2.007], [-2.007, 1.419, -2.007], [-2.007, 8.514, 0.0], [-4.014, 4.257, 0.0], [-6.021, 8.514, 0.0], [-4.014, 9.934, 0.0], [-2.007, 2.838, 0.0], [0.0, 4.257, 0.0], [-4.014, 5.676, 2.007], [-2.007, 7.095, 2.007], [-8.028, 5.676, 2.007], [-6.021, 7.095, 2.007], [0.0, 5.676, 2.007], [-2.007, 1.419, 2.007], [-2.007, 8.514, 4.014], [-4.014, 4.257, 4.014], [2.007, 2.838, 4.014], [-4.014, 9.934, 4.014], [-2.007, 2.838, 4.014], [0.0, 4.257, 4.014], [-4.014, 5.676, 6.021], [-2.007, 7.095, 6.021], [-8.028, 5.676, 6.021], [-6.021, 7.095, 6.021], [0.0, 5.676, 6.021], [-2.007, 1.419, 6.021], [-4.008, 9.936, 8.023], [-4.015, 4.244, 8.031], [-0.014, 4.254, 8.047], [-6.019, 8.527, 8.016], [-2.019, 2.823, 8.03], [-2.005, 8.5, 8.046], [-4.024, 11.489, 9.913], [-4.019, 5.675, 10.017], [0.01, 5.628, 10.092], [-5.983, 7.115, 10.02], [-2.0, 7.082, 10.085], [1.947, 7.112, 10.058], [-2.054, 3.105, 11.777], [-3.982, 10.164, 11.963], [-5.935, 8.592, 11.901], [-2.053, 8.591, 12.027], [0.032, 4.188, 12.117], [-4.112, 4.429, 12.193], [-5.008, 6.177, 13.783], [0.29, 8.204, 13.912], [-0.234, 5.652, 13.921], [-7.686, 5.884, 13.924], [-4.219, 8.625, 13.937], [-2.168, 7.285, 14.22], [1.36, 2.561, 14.356], [1.272, 6.584, 15.754], [2.936, 4.5, 15.877], [-2.184, 3.476, 15.938], [-3.872, 5.592, 16.02], [-6.391, 5.208, 16.021], [-0.312, 1.536, 15.999], [0.385, 4.066, 16.103], [-0.74, 8.755, 16.185], [-1.37, 5.982, 16.201], [-3.302, 8.242, 16.249], [-5.158, 4.595, 18.318], [-1.82, 7.578, 18.362], [-2.563, 4.969, 18.322], [-6.926, 6.659, 18.264], [-3.674, 9.771, 18.308], [-4.427, 7.142, 18.247], [-0.684, 2.966, 18.291], [2.587, 6.091, 18.203], [1.868, 3.521, 18.247], [0.763, 8.08, 18.272], [0.035, 5.525, 18.352], [-4.018, 5.551, 20.485], [-0.716, 8.637, 20.476], [-1.441, 6.01, 20.562], [-5.83, 7.648, 20.484], [-6.57, 5.126, 20.63], [-3.298, 8.22, 20.507], [0.438, 3.929, 20.592], [-0.299, 1.407, 20.578], [2.966, 4.54, 20.64], [-2.165, 3.428, 20.511], [1.133, 6.54, 20.461]]}, "structure_relaxed_in_r2scan": {"lattice_angstrom": [[4.014, 5.676, 0.0], [-8.028, 5.676, 0.0], [2.959, -0.681, 38.982]], "species": ["Zn", "Zn", "Zn", "Zn", "Zn", "Zn", "Zn", "Zn", "Zn", "Zn", "Zn", "Zn", "Zn", "Zn", "Zn", "Zn", "Zn", "Zn", "As", "Al", "As", "Al", "Zn", "As", "As", "As", "As", "Al", "Al", "Al", "Al", "Al", "Al", "As", "As", "As", "Al", "As", "Al", "As", "Al", "As", "Al", "As", "Al", "As", "Al", "As", "Al", "As", "Al", "As", "Al", "As", "Al", "As", "Al", "As", "Al", "As", "Al", "As", "Al", "As", "Al", "As", "Al", "As", "Al", "As", "Al", "As", "Al", "As", "Al", "As", "Al", "As", "As", "As", "As", "Al", "Al", "Al", "Al", "Al", "Al", "As", "As", "As", "Zn", "As", "Zn", "Al", "As", "As", "Zn", "Zn", "Zn", "Zn", "Zn", "Zn", "Zn", "Zn", "Zn", "Zn", "Zn", "Zn", "Zn", "Zn", "Zn", "Zn", "Zn", "Zn", "Zn", "Zn", "Zn", "Zn", "Zn", "Zn", "Zn", "Zn", "Zn", "Zn", "Zn", "Zn", "Zn", "Zn", "Zn", "Zn", "Zn", "Zn", "Zn", "Zn", "Zn"], "cartesian_positions_angstrom": [[-4.838, 8.342, -16.308], [0.669, 2.089, -16.311], [-0.294, 6.794, -16.226], [-2.872, 6.233, -16.247], [-3.739, 3.724, -16.181], [-2.279, 8.846, -16.167], [-3.984, 10.835, -16.228], [-5.483, 5.687, -16.19], [-1.16, 4.12, -16.031], [1.533, 4.7, -15.998], [-2.7, 2.289, -14.41], [-6.146, 7.165, -14.187], [-1.62, 7.205, -14.145], [-4.051, 5.6, -14.048], [-3.843, 8.26, -13.985], [-0.253, 2.787, -14.006], [0.32, 5.648, -13.964], [3.028, 5.943, -13.963], [-4.062, 10.106, -12.145], [-1.99, 8.606, -12.058], [-3.965, 4.261, -12.089], [-5.984, 8.517, -12.016], [-1.969, 2.881, -11.922], [0.075, 4.304, -11.965], [-2.032, 7.145, -10.06], [-6.004, 7.074, -10.033], [2.022, 7.088, -10.021], [-3.992, 5.663, -10.061], [-4.02, 11.365, -10.002], [-0.009, 5.754, -9.972], [-6.018, 8.512, -8.033], [-2.004, 2.83, -8.029], [-1.998, 8.52, -8.024], [-4.002, 4.262, -8.036], [-0.004, 4.258, -8.027], [-4.006, 9.923, -8.023], [-4.014, 5.676, -6.021], [-2.007, 7.095, -6.021], [-8.028, 5.676, -6.021], [-6.021, 7.095, -6.021], [0.0, 5.676, -6.021], [-2.007, 1.419, -6.021], [-2.007, 8.514, -4.014], [-4.014, 4.257, -4.014], [-6.021, 8.514, -4.014], [-4.014, 9.934, -4.014], [-2.007, 2.838, -4.014], [0.0, 4.257, -4.014], [-4.014, 5.676, -2.007], [-2.007, 7.095, -2.007], [0.0, 0.0, -2.007], [-6.021, 7.095, -2.007], [0.0, 5.676, -2.007], [-2.007, 1.419, -2.007], [-2.007, 8.514, 0.0], [-4.014, 4.257, 0.0], [-6.021, 8.514, 0.0], [-4.014, 9.934, 0.0], [-2.007, 2.838, 0.0], [0.0, 4.257, 0.0], [-4.014, 5.676, 2.007], [-2.007, 7.095, 2.007], [-8.028, 5.676, 2.007], [-6.021, 7.095, 2.007], [0.0, 5.676, 2.007], [-2.007, 1.419, 2.007], [-2.007, 8.514, 4.014], [-4.014, 4.257, 4.014], [2.007, 2.838, 4.014], [-4.014, 9.934, 4.014], [-2.007, 2.838, 4.014], [0.0, 4.257, 4.014], [-4.014, 5.676, 6.021], [-2.007, 7.095, 6.021], [-8.028, 5.676, 6.021], [-6.021, 7.095, 6.021], [0.0, 5.676, 6.021], [-2.007, 1.419, 6.021], [-4.012, 9.941, 8.022], [-4.021, 4.247, 8.03], [-0.018, 4.257, 8.042], [-6.023, 8.529, 8.018], [-2.024, 2.828, 8.028], [-2.013, 8.5, 8.046], [-4.033, 11.501, 9.914], [-4.025, 5.666, 10.03], [-0.01, 5.632, 10.094], [-5.988, 7.114, 10.007], [-2.02, 7.085, 10.07], [1.934, 7.11, 10.037], [-2.082, 3.047, 11.828], [-4.003, 10.168, 11.961], [-5.97, 8.635, 11.87], [-2.095, 8.588, 12.027], [-0.014, 4.193, 12.115], [-4.165, 4.425, 12.219], [-5.004, 6.132, 13.845], [0.322, 8.204, 13.9], [-0.18, 5.736, 13.877], [-7.725, 5.844, 13.954], [-4.245, 8.636, 13.945], [-2.211, 7.266, 14.202], [1.367, 2.493, 14.348], [1.255, 6.565, 15.796], [2.933, 4.535, 15.891], [-2.232, 3.492, 15.975], [-3.859, 5.616, 16.047], [-6.361, 5.149, 16.002], [-0.359, 1.56, 15.948], [0.364, 4.064, 16.019], [-0.74, 8.689, 16.159], [-1.353, 5.976, 16.171], [-3.261, 8.266, 16.263], [-5.113, 4.543, 18.295], [-1.784, 7.563, 18.378], [-2.532, 4.986, 18.335], [-6.909, 6.666, 18.263], [-3.674, 9.777, 18.307], [-4.425, 7.141, 18.259], [-0.672, 3.001, 18.28], [2.607, 6.113, 18.227], [1.868, 3.514, 18.217], [0.785, 8.08, 18.25], [0.056, 5.552, 18.342], [-4.011, 5.561, 20.494], [-0.667, 8.609, 20.508], [-1.43, 6.025, 20.599], [-5.815, 7.635, 20.533], [-6.544, 5.108, 20.585], [-3.28, 8.226, 20.52], [0.458, 3.945, 20.621], [-0.295, 1.423, 20.565], [2.978, 4.542, 20.633], [-2.133, 3.445, 20.524], [1.154, 6.558, 20.473]]}}, {"contact_face": "(0001)", "contact_strains_percent": [1.8, -0.2], "area_angstrom2": 91.1, "formula": "Al46As52Zn105", "electron_barrier_eV": 1.02, "hole_barrier_eV": 0.97, "interface_energy_J_per_m2": 0.79, "k_mesh": [4, 2, 1], "largest_force_eV_per_angstrom": 0.065, "relaxation_settled": true, "thickest_mixed_layer_angstrom": 0.3, "contact_atoms": 105, "contact_atoms_over_3.6_angstrom_from_the_semiconductors": 77, "structure_from_the_learned_potential": {"lattice_angstrom": [[-8.028, 0.0, 0.0], [-4.014, -11.353, 0.0], [-3.43, 1.125, 41.966]], "species": ["Zn", "Zn", "Zn", "Zn", "Zn", "Zn", "Zn", "Zn", "Zn", "Zn", "Zn", "Zn", "Zn", "Zn", "Zn", "Zn", "Zn", "Zn", "Zn", "Zn", "Zn", "Zn", "Zn", "Zn", "Zn", "Zn", "Zn", "As", "As", "Zn", "As", "Al", "Zn", "Zn", "As", "As", "As", "As", "As", "Al", "Al", "Al", "Al", "Al", "Al", "Al", "Al", "As", "As", "As", "As", "Al", "As", "Al", "As", "Al", "As", "Al", "As", "Al", "As", "Al", "As", "Al", "As", "Al", "As", "Al", "As", "Al", "As", "Al", "As", "Al", "As", "Al", "As", "Al", "As", "Al", "As", "Al", "As", "Al", "As", "Al", "As", "Al", "As", "Al", "As", "Al", "As", "Al", "As", "Al", "As", "Al", "As", "Al", "As", "Al", "As", "Al", "As", "Al", "As", "As", "As", "As", "As", "Al", "Al", "Al", "Al", "Al", "Al", "Al", "Al", "As", "As", "As", "As", "Zn", "Al", "As", "As", "As", "As", "Zn", "Zn", "Zn", "Zn", "Zn", "Zn", "Zn", "Zn", "Zn", "Zn", "Zn", "Zn", "Zn", "Zn", "Zn", "Zn", "Zn", "Zn", "Zn", "Zn", "Zn", "Zn", "Zn", "Zn", "Zn", "Zn", "Zn", "Zn", "Zn", "Zn", "Zn", "Zn", "Zn", "Zn", "Zn", "Zn", "Zn", "Zn", "Zn", "Zn", "Zn", "Zn", "Zn", "Zn", "Zn", "Zn", "Zn", "Zn", "Zn", "Zn", "Zn", "Zn", "Zn", "Zn", "Zn", "Zn", "Zn", "Zn", "Zn", "Zn", "Zn", "Zn", "Zn", "Zn", "Zn", "Zn", "Zn", "Zn", "Zn", "Zn", "Zn", "Zn", "Zn", "Zn"], "cartesian_positions_angstrom": [[-10.927, -9.954, -16.547], [-6.853, -7.701, -16.432], [-1.525, -3.092, -16.403], [-5.496, -9.998, -16.435], [-8.187, -9.978, -16.438], [-6.873, -3.083, -16.396], [-9.505, -7.669, -16.454], [-5.51, -5.449, -16.338], [-4.225, -3.087, -16.379], [-4.138, -7.654, -16.285], [-2.75, -5.445, -16.195], [-8.189, -5.404, -16.19], [-8.236, -0.881, -16.272], [-2.832, -0.875, -16.16], [-5.555, -0.869, -16.053], [-9.645, -9.229, -14.428], [-6.904, -9.124, -14.308], [-5.717, -3.951, -14.234], [-2.952, -3.508, -14.208], [-6.724, -6.411, -14.145], [-4.087, -5.868, -14.04], [-4.238, -8.975, -14.026], [-4.24, 0.062, -13.982], [-8.143, -3.213, -14.009], [-6.943, 0.003, -13.984], [-9.432, -5.484, -13.73], [-5.873, -10.928, -12.852], [-3.929, -1.448, -12.141], [-8.072, -1.161, -12.147], [-6.046, -2.781, -12.063], [-8.113, -6.95, -12.077], [-10.055, -8.513, -12.054], [-1.886, -2.88, -12.008], [-6.047, -8.391, -11.898], [-4.002, -7.058, -11.951], [-6.033, -4.198, -10.08], [-1.981, -4.228, -10.023], [-9.991, -9.947, -10.06], [-6.051, -9.949, -10.022], [-3.996, -0.067, -10.053], [-8.014, -5.614, -9.988], [-4.015, -5.583, -9.979], [-8.02, 0.054, -9.988], [-6.024, -2.85, -8.033], [-2.003, -2.83, -8.017], [-10.023, -8.51, -8.031], [-6.021, -8.507, -8.015], [-4.012, -7.094, -8.039], [-8.018, -7.096, -8.034], [-4.021, -1.433, -8.025], [-8.02, -1.417, -8.031], [-8.028, -5.676, -6.021], [-10.034, -9.934, -6.021], [-4.014, -5.676, -6.021], [-6.021, -9.934, -6.021], [-4.014, 0.0, -6.021], [-6.021, -4.257, -6.021], [0.0, 0.0, -6.021], [-2.007, -4.257, -6.021], [-6.021, -2.838, -4.014], [-8.028, -7.095, -4.014], [-2.007, -2.838, -4.014], [-4.014, -7.095, -4.014], [-6.021, -8.514, -4.014], [-4.014, -1.419, -4.014], [-10.034, -8.514, -4.014], [-8.028, -1.419, -4.014], [-4.014, 0.0, -2.007], [-6.021, -4.257, -2.007], [0.0, 0.0, -2.007], [-2.007, -4.257, -2.007], [-4.014, -5.676, -2.007], [-6.021, -9.934, -2.007], [-8.028, -5.676, -2.007], [-10.034, -9.934, -2.007], [-6.021, -8.514, 0.0], [-4.014, -1.419, 0.0], [-10.034, -8.514, 0.0], [-8.028, -1.419, 0.0], [-2.007, -2.838, 0.0], [-4.014, -7.095, 0.0], [-6.021, -2.838, 0.0], [-8.028, -7.095, 0.0], [-4.014, -5.676, 2.007], [-6.021, -9.934, 2.007], [-8.028, -5.676, 2.007], [-10.034, -9.934, 2.007], [0.0, 0.0, 2.007], [-2.007, -4.257, 2.007], [-4.014, 0.0, 2.007], [-6.021, -4.257, 2.007], [-2.007, -2.838, 4.014], [-4.014, -7.095, 4.014], [-6.021, -2.838, 4.014], [-8.028, -7.095, 4.014], [-10.034, -8.514, 4.014], [-8.028, -1.419, 4.014], [-6.021, -8.514, 4.014], [-4.014, -1.419, 4.014], [0.0, 0.0, 6.021], [-2.007, -4.257, 6.021], [-4.014, 0.0, 6.021], [-6.021, -4.257, 6.021], [-8.028, -5.676, 6.021], [-10.034, -9.934, 6.021], [-4.014, -5.676, 6.021], [-6.021, -9.934, 6.021], [-8.043, -7.112, 8.016], [-4.019, -7.103, 8.024], [-4.007, -1.416, 8.036], [-8.017, -1.418, 8.05], [-10.049, -8.51, 8.012], [-6.006, -2.837, 8.022], [-2.002, -2.831, 8.021], [-6.027, -8.522, 8.045], [-4.034, 0.106, 9.965], [-8.035, -5.652, 9.968], [-8.038, 0.108, 9.982], [-3.98, -5.75, 10.06], [-5.992, -4.335, 9.992], [-2.023, -4.259, 10.047], [-10.035, -9.85, 10.043], [-6.04, -9.872, 10.094], [-6.106, -2.81, 11.865], [-2.098, -2.66, 11.915], [-4.182, -1.328, 11.963], [-8.035, -1.34, 12.012], [-7.873, -6.856, 12.149], [-3.926, -7.111, 12.142], [-5.86, -8.635, 12.197], [-9.971, -8.648, 12.184], [-5.972, -5.357, 12.811], [-11.622, -10.433, 13.588], [-9.06, -10.474, 13.79], [-8.995, -5.683, 13.978], [-3.607, -5.694, 14.06], [-6.103, -10.232, 14.168], [-7.53, -3.458, 14.132], [-7.748, -8.358, 14.148], [-4.928, -3.511, 14.225], [-2.245, -3.524, 14.314], [-0.957, -1.19, 14.327], [-3.527, -1.173, 14.313], [-10.405, -11.105, 15.957], [-10.338, -6.651, 16.092], [-7.631, -6.598, 16.212], [-4.991, -6.581, 16.212], [-3.67, -8.811, 16.227], [-5.026, -1.973, 16.292], [-7.711, -11.005, 16.345], [-7.6, -1.994, 16.362], [-4.972, -11.035, 16.463], [-6.289, -8.773, 16.395], [-8.921, -4.352, 16.397], [-9.106, -8.835, 16.363], [-3.625, -4.331, 16.439], [-6.297, -4.335, 16.444], [-2.257, -2.067, 16.52], [-4.961, -3.522, 18.709], [-7.648, -3.522, 18.667], [-6.31, -5.794, 18.706], [-2.289, -3.544, 18.83], [-8.982, -5.816, 18.608], [-7.643, -8.047, 18.651], [-3.623, -5.814, 18.621], [-10.327, -8.048, 18.641], [-8.992, -10.324, 18.609], [-4.953, -8.052, 18.641], [-11.631, -10.321, 18.629], [-6.293, -1.224, 18.533], [-6.296, -10.324, 18.75], [-0.946, -1.241, 18.71], [-3.643, -1.238, 18.617], [-4.953, -2.012, 20.951], [-7.62, -2.019, 20.934], [-6.299, -4.274, 21.056], [-2.281, -2.007, 21.036], [-8.957, -4.286, 21.05], [-7.638, -6.543, 21.006], [-3.634, -4.288, 21.034], [-10.303, -6.542, 20.928], [-8.96, -8.83, 20.929], [-4.957, -6.538, 20.923], [-3.603, -8.84, 20.936], [-6.291, 0.245, 20.886], [-6.301, -8.818, 20.945], [-0.915, 0.256, 21.065], [-3.619, 0.247, 20.963], [-4.946, -3.526, 23.361], [-7.61, -3.516, 23.343], [-6.273, -5.79, 23.344], [-2.286, -3.528, 23.341], [-8.949, -5.792, 23.356], [-7.629, -8.053, 23.258], [-3.603, -5.795, 23.28], [-10.299, -8.075, 23.216], [-8.98, -10.345, 23.223], [-4.937, -8.071, 23.118], [-11.636, -10.349, 23.356], [-6.299, -1.23, 23.246], [-6.291, -10.355, 23.28], [-0.926, -1.245, 23.321], [-3.625, -1.238, 23.299]]}, "structure_relaxed_in_r2scan": {"lattice_angstrom": [[-8.028, 0.0, 0.0], [-4.014, -11.353, 0.0], [-3.451, 1.131, 41.922]], "species": ["Zn", "Zn", "Zn", "Zn", "Zn", "Zn", "Zn", "Zn", "Zn", "Zn", "Zn", "Zn", "Zn", "Zn", "Zn", "Zn", "Zn", "Zn", "Zn", "Zn", "Zn", "Zn", "Zn", "Zn", "Zn", "Zn", "Zn", "As", "As", "Zn", "As", "Al", "Zn", "Zn", "As", "As", "As", "As", "As", "Al", "Al", "Al", "Al", "Al", "Al", "Al", "Al", "As", "As", "As", "As", "Al", "As", "Al", "As", "Al", "As", "Al", "As", "Al", "As", "Al", "As", "Al", "As", "Al", "As", "Al", "As", "Al", "As", "Al", "As", "Al", "As", "Al", "As", "Al", "As", "Al", "As", "Al", "As", "Al", "As", "Al", "As", "Al", "As", "Al", "As", "Al", "As", "Al", "As", "Al", "As", "Al", "As", "Al", "As", "Al", "As", "Al", "As", "Al", "As", "As", "As", "As", "As", "Al", "Al", "Al", "Al", "Al", "Al", "Al", "Al", "As", "As", "As", "As", "Zn", "Al", "As", "As", "As", "As", "Zn", "Zn", "Zn", "Zn", "Zn", "Zn", "Zn", "Zn", "Zn", "Zn", "Zn", "Zn", "Zn", "Zn", "Zn", "Zn", "Zn", "Zn", "Zn", "Zn", "Zn", "Zn", "Zn", "Zn", "Zn", "Zn", "Zn", "Zn", "Zn", "Zn", "Zn", "Zn", "Zn", "Zn", "Zn", "Zn", "Zn", "Zn", "Zn", "Zn", "Zn", "Zn", "Zn", "Zn", "Zn", "Zn", "Zn", "Zn", "Zn", "Zn", "Zn", "Zn", "Zn", "Zn", "Zn", "Zn", "Zn", "Zn", "Zn", "Zn", "Zn", "Zn", "Zn", "Zn", "Zn", "Zn", "Zn", "Zn", "Zn", "Zn", "Zn", "Zn", "Zn", "Zn"], "cartesian_positions_angstrom": [[-10.961, -9.947, -16.439], [-6.862, -7.689, -16.384], [-1.514, -3.103, -16.347], [-5.504, -9.974, -16.385], [-8.185, -9.958, -16.414], [-6.875, -3.101, -16.359], [-9.522, -7.675, -16.404], [-5.515, -5.443, -16.333], [-4.217, -3.1, -16.346], [-4.158, -7.636, -16.339], [-2.766, -5.439, -16.218], [-8.19, -5.408, -16.241], [-8.241, -0.875, -16.317], [-2.832, -0.87, -16.155], [-5.541, -0.865, -16.163], [-9.622, -9.248, -14.36], [-6.922, -9.12, -14.277], [-5.674, -3.935, -14.23], [-2.988, -3.54, -14.17], [-6.762, -6.36, -14.149], [-4.077, -5.879, -14.029], [-4.25, -8.976, -14.069], [-4.249, 0.01, -14.035], [-8.117, -3.237, -13.968], [-6.894, -0.047, -14.022], [-9.419, -5.489, -13.815], [-5.928, -10.957, -12.865], [-3.947, -1.451, -12.134], [-8.081, -1.13, -12.192], [-6.06, -2.795, -12.066], [-8.128, -6.936, -12.063], [-10.042, -8.498, -12.012], [-1.88, -2.881, -12.029], [-6.087, -8.425, -11.89], [-4.034, -7.124, -11.964], [-6.034, -4.194, -10.073], [-1.994, -4.22, -10.03], [-9.984, -9.95, -10.046], [-6.05, -9.956, -9.999], [-3.99, -0.073, -10.053], [-8.019, -5.601, -9.988], [-4.023, -5.594, -10.009], [-8.012, 0.054, -10.004], [-6.022, -2.846, -8.034], [-2.007, -2.831, -8.024], [-10.023, -8.51, -8.034], [-6.022, -8.499, -8.016], [-4.009, -7.087, -8.044], [-8.023, -7.089, -8.032], [-4.021, -1.433, -8.018], [-8.022, -1.416, -8.037], [-8.028, -5.676, -6.021], [-10.034, -9.934, -6.021], [-4.014, -5.676, -6.021], [-6.021, -9.934, -6.021], [-4.014, 0.0, -6.021], [-6.021, -4.257, -6.021], [0.0, 0.0, -6.021], [-2.007, -4.257, -6.021], [-6.021, -2.838, -4.014], [-8.028, -7.095, -4.014], [-2.007, -2.838, -4.014], [-4.014, -7.095, -4.014], [-6.021, -8.514, -4.014], [-4.014, -1.419, -4.014], [-10.034, -8.514, -4.014], [-8.028, -1.419, -4.014], [-4.014, 0.0, -2.007], [-6.021, -4.257, -2.007], [0.0, 0.0, -2.007], [-2.007, -4.257, -2.007], [-4.014, -5.676, -2.007], [-6.021, -9.934, -2.007], [-8.028, -5.676, -2.007], [-10.034, -9.934, -2.007], [-6.021, -8.514, 0.0], [-4.014, -1.419, 0.0], [-10.034, -8.514, 0.0], [-8.028, -1.419, 0.0], [-2.007, -2.838, 0.0], [-4.014, -7.095, 0.0], [-6.021, -2.838, 0.0], [-8.028, -7.095, 0.0], [-4.014, -5.676, 2.007], [-6.021, -9.934, 2.007], [-8.028, -5.676, 2.007], [-10.034, -9.934, 2.007], [0.0, 0.0, 2.007], [-2.007, -4.257, 2.007], [-4.014, 0.0, 2.007], [-6.021, -4.257, 2.007], [-2.007, -2.838, 4.014], [-4.014, -7.095, 4.014], [-6.021, -2.838, 4.014], [-8.028, -7.095, 4.014], [-10.034, -8.514, 4.014], [-8.028, -1.419, 4.014], [-6.021, -8.514, 4.014], [-4.014, -1.419, 4.014], [0.0, 0.0, 6.021], [-2.007, -4.257, 6.021], [-4.014, 0.0, 6.021], [-6.021, -4.257, 6.021], [-8.028, -5.676, 6.021], [-10.034, -9.934, 6.021], [-4.014, -5.676, 6.021], [-6.021, -9.934, 6.021], [-8.033, -7.114, 8.014], [-4.013, -7.103, 8.02], [-4.0, -1.403, 8.036], [-8.011, -1.412, 8.052], [-10.044, -8.51, 8.019], [-5.995, -2.83, 8.03], [-2.0, -2.828, 8.029], [-6.014, -8.526, 8.057], [-4.029, 0.12, 9.979], [-8.03, -5.651, 9.971], [-8.018, 0.112, 9.998], [-3.964, -5.76, 10.074], [-5.982, -4.343, 9.991], [-2.014, -4.258, 10.042], [-10.027, -9.836, 10.051], [-6.026, -9.862, 10.112], [-6.071, -2.853, 11.899], [-2.089, -2.66, 11.908], [-4.174, -1.36, 11.919], [-8.003, -1.38, 12.0], [-7.857, -6.799, 12.175], [-3.875, -7.124, 12.156], [-5.83, -8.624, 12.235], [-9.944, -8.699, 12.235], [-5.898, -5.396, 12.792], [-11.61, -10.577, 13.604], [-9.116, -10.448, 13.924], [-9.015, -5.683, 14.001], [-3.586, -5.686, 14.078], [-6.126, -10.251, 14.154], [-7.525, -3.436, 14.148], [-7.761, -8.378, 14.088], [-4.939, -3.525, 14.247], [-2.266, -3.527, 14.296], [-1.009, -1.236, 14.309], [-3.567, -1.183, 14.279], [-10.399, -11.082, 16.069], [-10.334, -6.626, 16.174], [-7.625, -6.593, 16.218], [-4.976, -6.566, 16.236], [-3.648, -8.802, 16.343], [-5.032, -1.959, 16.295], [-7.697, -11.008, 16.323], [-7.624, -1.973, 16.379], [-4.974, -11.014, 16.395], [-6.266, -8.76, 16.354], [-8.912, -4.329, 16.381], [-9.075, -8.815, 16.354], [-3.64, -4.325, 16.432], [-6.311, -4.331, 16.421], [-2.304, -2.039, 16.485], [-4.979, -3.527, 18.699], [-7.657, -3.511, 18.657], [-6.316, -5.808, 18.685], [-2.299, -3.544, 18.74], [-8.985, -5.812, 18.588], [-7.646, -8.051, 18.616], [-3.618, -5.822, 18.626], [-10.328, -8.059, 18.666], [-8.996, -10.323, 18.61], [-4.954, -8.048, 18.67], [-11.647, -10.323, 18.645], [-6.304, -1.22, 18.591], [-6.308, -10.317, 18.699], [-0.974, -1.23, 18.669], [-3.648, -1.243, 18.635], [-4.964, -2.015, 20.954], [-7.637, -2.023, 20.952], [-6.308, -4.286, 21.021], [-2.284, -2.01, 20.97], [-8.976, -4.29, 20.994], [-7.65, -6.543, 20.957], [-3.632, -4.276, 20.97], [-10.303, -6.542, 20.948], [-8.966, -8.823, 20.913], [-4.961, -6.538, 20.954], [-3.612, -8.828, 20.989], [-6.297, 0.243, 20.961], [-6.302, -8.826, 20.967], [-0.941, 0.256, 21.023], [-3.615, 0.257, 20.941], [-4.967, -3.518, 23.328], [-7.633, -3.524, 23.332], [-6.297, -5.791, 23.294], [-2.306, -3.519, 23.321], [-8.991, -5.793, 23.32], [-7.65, -8.057, 23.229], [-3.633, -5.794, 23.262], [-10.314, -8.074, 23.253], [-8.982, -10.342, 23.23], [-4.964, -8.079, 23.187], [-11.661, -10.35, 23.317], [-6.31, -1.232, 23.288], [-6.301, -10.371, 23.308], [-0.937, -1.245, 23.293], [-3.636, -1.245, 23.259]]}}, {"contact_face": "(0001)", "contact_strains_percent": [5.2, -1.3], "area_angstrom2": 68.4, "formula": "Al37As39Zn62", "electron_barrier_eV": 0.89, "hole_barrier_eV": 1.1, "interface_energy_J_per_m2": 0.76, "rough_electron_barriers_at_the_semiconductors_upper_and_lower_faces_from_the_field_in_its_middle_eV": [0.98, 0.79], "k_mesh": [4, 4, 1], "largest_force_eV_per_angstrom": 0.04, "relaxation_settled": true, "thickest_mixed_layer_angstrom": 0.1, "contact_atoms": 62, "contact_atoms_over_3.6_angstrom_from_the_semiconductors": 43, "structure_from_the_learned_potential": {"lattice_angstrom": [[4.014, 5.676, 0.0], [-8.028, 5.676, 0.0], [1.063, 2.469, 39.185]], "species": ["Zn", "Zn", "Zn", "Zn", "Zn", "Zn", "Zn", "Zn", "Zn", "Zn", "Zn", "Zn", "Zn", "Zn", "Zn", "Zn", "Zn", "Zn", "Zn", "Zn", "Al", "Al", "As", "As", "Zn", "As", "As", "As", "As", "Al", "Al", "Al", "Al", "Al", "Al", "As", "As", "As", "Al", "As", "Al", "As", "Al", "As", "Al", "As", "Al", "As", "Al", "As", "Al", "As", "Al", "As", "Al", "As", "Al", "As", "Al", "As", "Al", "As", "Al", "As", "Al", "As", "Al", "As", "Al", "As", "Al", "As", "Al", "As", "Al", "As", "Al", "As", "Al", "As", "As", "As", "As", "Al", "Al", "Al", "Al", "Al", "Al", "As", "As", "As", "As", "Al", "Al", "As", "Zn", "As", "Zn", "Zn", "Zn", "Zn", "Zn", "Zn", "Zn", "Zn", "Zn", "Zn", "Zn", "Zn", "Zn", "Zn", "Zn", "Zn", "Zn", "Zn", "Zn", "Zn", "Zn", "Zn", "Zn", "Zn", "Zn", "Zn", "Zn", "Zn", "Zn", "Zn", "Zn", "Zn", "Zn", "Zn", "Zn", "Zn", "Zn", "Zn", "Zn", "Zn"], "cartesian_positions_angstrom": [[0.603, 7.724, -16.438], [1.385, 2.622, -16.361], [-1.9, 8.748, -16.382], [-0.807, 1.049, -16.295], [-6.298, 5.709, -16.303], [-4.103, 7.187, -16.308], [-1.662, 6.138, -16.239], [-3.714, 4.585, -16.331], [-4.45, 9.774, -16.275], [1.161, 5.14, -16.098], [-1.228, 3.61, -16.075], [-5.702, 7.073, -14.174], [1.666, 6.999, -14.177], [-5.436, 4.521, -14.175], [-0.939, 7.66, -14.179], [-0.392, 5.25, -14.085], [-3.521, 8.458, -14.123], [-3.952, 11.279, -14.089], [-0.009, 2.508, -14.062], [-3.024, 5.977, -13.858], [-2.046, 2.73, -12.084], [-6.038, 8.48, -12.073], [-3.884, 4.387, -12.117], [-4.105, 9.996, -12.034], [-2.001, 8.641, -11.949], [-0.044, 4.2, -11.937], [-1.981, 7.135, -10.07], [-6.013, 7.086, -10.059], [1.984, 7.07, -10.031], [-3.977, 5.724, -10.036], [-4.016, 11.373, -9.997], [-0.028, 5.691, -9.964], [-1.992, 8.51, -8.032], [-6.015, 8.508, -8.031], [-2.021, 2.838, -8.023], [-4.01, 4.272, -8.05], [-4.007, 9.922, -8.029], [-0.003, 4.231, -8.013], [-4.014, 5.676, -6.021], [-2.007, 7.095, -6.021], [-8.028, 5.676, -6.021], [-6.021, 7.095, -6.021], [0.0, 5.676, -6.021], [-2.007, 1.419, -6.021], [-2.007, 8.514, -4.014], [-4.014, 4.257, -4.014], [-6.021, 8.514, -4.014], [-4.014, 9.934, -4.014], [-2.007, 2.838, -4.014], [0.0, 4.257, -4.014], [-4.014, 5.676, -2.007], [-2.007, 7.095, -2.007], [0.0, 0.0, -2.007], [-6.021, 7.095, -2.007], [0.0, 5.676, -2.007], [-2.007, 1.419, -2.007], [-2.007, 8.514, 0.0], [-4.014, 4.257, 0.0], [-6.021, 8.514, 0.0], [-4.014, 9.934, 0.0], [-2.007, 2.838, 0.0], [0.0, 4.257, 0.0], [-4.014, 5.676, 2.007], [-2.007, 7.095, 2.007], [-8.028, 5.676, 2.007], [-6.021, 7.095, 2.007], [0.0, 5.676, 2.007], [-2.007, 1.419, 2.007], [-2.007, 8.514, 4.014], [-4.014, 4.257, 4.014], [2.007, 2.838, 4.014], [-4.014, 9.934, 4.014], [-2.007, 2.838, 4.014], [0.0, 4.257, 4.014], [-4.014, 5.676, 6.021], [-2.007, 7.095, 6.021], [-8.028, 5.676, 6.021], [-6.021, 7.095, 6.021], [0.0, 5.676, 6.021], [-2.007, 1.419, 6.021], [0.005, 4.239, 8.007], [-4.019, 9.942, 8.047], [-4.018, 4.254, 8.04], [-6.015, 8.511, 8.025], [-2.009, 2.834, 8.034], [-2.016, 8.515, 8.03], [-0.012, 5.712, 9.945], [-4.026, 5.719, 10.008], [-4.021, 11.314, 10.09], [-2.002, 7.105, 10.042], [-6.056, 7.105, 10.05], [2.013, 7.097, 10.063], [0.008, 4.355, 12.018], [-2.022, 2.917, 12.017], [-5.985, 8.538, 12.044], [-3.962, 9.895, 12.105], [-1.978, 8.483, 12.031], [-3.934, 4.475, 12.147], [-0.732, 6.21, 13.48], [-3.326, 6.287, 13.779], [0.03, 2.549, 13.968], [-4.174, 11.263, 14.033], [-0.432, 8.595, 14.042], [-5.76, 7.092, 14.114], [1.743, 7.172, 14.131], [0.783, 4.872, 15.387], [-1.801, 5.852, 15.913], [-6.473, 5.431, 16.017], [-2.13, 8.543, 16.054], [-1.374, 3.331, 16.078], [-4.261, 6.968, 16.104], [-4.572, 9.538, 16.124], [-3.949, 4.36, 16.113], [0.355, 7.396, 16.267], [2.881, 6.373, 16.279], [1.27, 2.479, 16.322], [-5.187, 8.158, 18.454], [2.345, 5.0, 18.392], [-0.142, 6.033, 18.416], [-2.652, 7.108, 18.288], [-7.458, 6.586, 18.368], [-2.006, 1.909, 18.49], [-0.459, 8.648, 18.459], [-2.973, 9.712, 18.379], [0.192, 3.493, 18.467], [-2.288, 4.516, 18.26], [-4.859, 5.585, 18.339], [-4.28, 6.942, 20.651], [-4.618, 9.539, 20.586], [0.806, 4.89, 20.68], [-1.735, 5.897, 20.561], [-6.463, 5.392, 20.604], [3.025, 6.436, 20.698], [0.438, 7.434, 20.806], [-2.1, 8.466, 20.593], [1.189, 2.302, 20.667], [-1.393, 3.31, 20.618], [-3.908, 4.346, 20.568]]}, "structure_relaxed_in_r2scan": {"lattice_angstrom": [[4.014, 5.676, 0.0], [-8.028, 5.676, 0.0], [1.131, 2.48, 39.172]], "species": ["Zn", "Zn", "Zn", "Zn", "Zn", "Zn", "Zn", "Zn", "Zn", "Zn", "Zn", "Zn", "Zn", "Zn", "Zn", "Zn", "Zn", "Zn", "Zn", "Zn", "Al", "Al", "As", "As", "Zn", "As", "As", "As", "As", "Al", "Al", "Al", "Al", "Al", "Al", "As", "As", "As", "Al", "As", "Al", "As", "Al", "As", "Al", "As", "Al", "As", "Al", "As", "Al", "As", "Al", "As", "Al", "As", "Al", "As", "Al", "As", "Al", "As", "Al", "As", "Al", "As", "Al", "As", "Al", "As", "Al", "As", "Al", "As", "Al", "As", "Al", "As", "Al", "As", "As", "As", "As", "Al", "Al", "Al", "Al", "Al", "Al", "As", "As", "As", "As", "Al", "Al", "As", "Zn", "As", "Zn", "Zn", "Zn", "Zn", "Zn", "Zn", "Zn", "Zn", "Zn", "Zn", "Zn", "Zn", "Zn", "Zn", "Zn", "Zn", "Zn", "Zn", "Zn", "Zn", "Zn", "Zn", "Zn", "Zn", "Zn", "Zn", "Zn", "Zn", "Zn", "Zn", "Zn", "Zn", "Zn", "Zn", "Zn", "Zn", "Zn", "Zn", "Zn", "Zn"], "cartesian_positions_angstrom": [[0.55, 7.726, -16.389], [1.392, 2.606, -16.345], [-1.946, 8.745, -16.379], [-0.817, 1.034, -16.328], [-6.317, 5.688, -16.286], [-4.138, 7.198, -16.331], [-1.68, 6.13, -16.267], [-3.777, 4.593, -16.381], [-4.472, 9.795, -16.298], [1.116, 5.127, -16.133], [-1.254, 3.599, -16.155], [-5.719, 7.07, -14.157], [1.657, 6.968, -14.178], [-5.415, 4.509, -14.139], [-1.014, 7.623, -14.196], [-0.382, 5.236, -14.079], [-3.555, 8.456, -14.093], [-3.91, 11.265, -14.082], [-0.051, 2.5, -14.095], [-3.03, 5.942, -13.909], [-2.045, 2.726, -12.08], [-6.017, 8.498, -12.072], [-3.846, 4.408, -12.094], [-4.078, 9.998, -12.007], [-1.956, 8.652, -11.948], [-0.042, 4.178, -11.928], [-1.958, 7.153, -10.051], [-5.999, 7.099, -10.049], [1.991, 7.068, -10.022], [-3.954, 5.75, -10.033], [-3.999, 11.388, -9.988], [-0.02, 5.687, -9.969], [-1.98, 8.521, -8.029], [-6.01, 8.513, -8.032], [-2.02, 2.84, -8.027], [-4.001, 4.286, -8.045], [-4.0, 9.927, -8.021], [-0.001, 4.234, -8.006], [-4.014, 5.676, -6.021], [-2.007, 7.095, -6.021], [-8.028, 5.676, -6.021], [-6.021, 7.095, -6.021], [0.0, 5.676, -6.021], [-2.007, 1.419, -6.021], [-2.007, 8.514, -4.014], [-4.014, 4.257, -4.014], [-6.021, 8.514, -4.014], [-4.014, 9.934, -4.014], [-2.007, 2.838, -4.014], [0.0, 4.257, -4.014], [-4.014, 5.676, -2.007], [-2.007, 7.095, -2.007], [0.0, 0.0, -2.007], [-6.021, 7.095, -2.007], [0.0, 5.676, -2.007], [-2.007, 1.419, -2.007], [-2.007, 8.514, 0.0], [-4.014, 4.257, 0.0], [-6.021, 8.514, 0.0], [-4.014, 9.934, 0.0], [-2.007, 2.838, 0.0], [0.0, 4.257, 0.0], [-4.014, 5.676, 2.007], [-2.007, 7.095, 2.007], [-8.028, 5.676, 2.007], [-6.021, 7.095, 2.007], [0.0, 5.676, 2.007], [-2.007, 1.419, 2.007], [-2.007, 8.514, 4.014], [-4.014, 4.257, 4.014], [2.007, 2.838, 4.014], [-4.014, 9.934, 4.014], [-2.007, 2.838, 4.014], [0.0, 4.257, 4.014], [-4.014, 5.676, 6.021], [-2.007, 7.095, 6.021], [-8.028, 5.676, 6.021], [-6.021, 7.095, 6.021], [0.0, 5.676, 6.021], [-2.007, 1.419, 6.021], [-0.001, 4.236, 7.998], [-4.021, 9.949, 8.044], [-4.028, 4.255, 8.03], [-6.016, 8.513, 8.03], [-2.018, 2.832, 8.038], [-2.024, 8.516, 8.031], [-0.026, 5.706, 9.944], [-4.032, 5.721, 10.005], [-4.025, 11.325, 10.097], [-2.015, 7.102, 10.019], [-6.061, 7.116, 10.052], [1.997, 7.093, 10.052], [-0.04, 4.352, 12.02], [-2.058, 2.912, 12.015], [-6.007, 8.566, 12.049], [-3.965, 9.897, 12.106], [-2.022, 8.395, 12.091], [-3.971, 4.454, 12.131], [-0.733, 6.214, 13.522], [-3.343, 6.304, 13.718], [0.016, 2.557, 13.981], [-4.145, 11.253, 14.052], [-0.37, 8.624, 14.052], [-5.761, 7.074, 14.112], [1.756, 7.111, 14.125], [0.762, 4.876, 15.404], [-1.83, 5.87, 15.972], [-6.446, 5.402, 16.039], [-2.125, 8.529, 16.058], [-1.466, 3.34, 16.05], [-4.228, 6.971, 16.073], [-4.569, 9.535, 16.135], [-3.961, 4.377, 16.153], [0.354, 7.382, 16.26], [2.944, 6.411, 16.28], [1.262, 2.462, 16.313], [-5.203, 8.149, 18.462], [2.346, 4.996, 18.366], [-0.145, 6.035, 18.429], [-2.64, 7.105, 18.312], [-7.454, 6.586, 18.408], [-2.0, 1.894, 18.513], [-0.484, 8.645, 18.445], [-2.988, 9.698, 18.392], [0.186, 3.487, 18.416], [-2.302, 4.511, 18.306], [-4.862, 5.592, 18.362], [-4.268, 6.942, 20.632], [-4.609, 9.533, 20.579], [0.845, 4.902, 20.645], [-1.721, 5.88, 20.591], [-6.449, 5.387, 20.591], [3.044, 6.438, 20.69], [0.435, 7.446, 20.719], [-2.095, 8.476, 20.591], [1.216, 2.323, 20.641], [-1.363, 3.308, 20.648], [-3.875, 4.343, 20.553]]}}], "notes_on_the_results": {"notes": ["in cells 1 and 2 the two interfaces together are rich in the semiconductor's anions, as the search could choose among a face's endings and add atoms; a real contact with fewer to draw on could have another barrier", "the search could add or remove atoms at the chemical potentials given, as if from a reservoir, and the interface energy includes what that gained; had the two crystals been their only source, with pure elements left over, the same cells would give 1.00 J/m², or less if those elements reacted in turn", "the learned potential has this contact's own cell up to 12% from r²SCAN's, so its choice of cells, and the strain energy that the interface energy rests on, are less sure"]}, "run_times": ["structure search with the learned potential PET-MAD, 3 runs (135 to 203 atoms): 782 to 1,371 s each on 16 vCPUs (AMD EPYC).", "r²SCAN relaxation in our DFT code, 2 runs (135 to 138 atoms): 165 to 167 s each on 16 vCPUs (AMD EPYC).", "r²SCAN single point in our DFT code (135 atoms): 640 s on 16 vCPUs (AMD EPYC).", "r²SCAN relaxation in our DFT code (203 atoms): 155 s on 60 vCPUs (AMD EPYC).", "r²SCAN single point in our DFT code (203 atoms): 127 s on 60 vCPUs (Intel Xeon).", "r²SCAN single point in our DFT code (138 atoms): 263 s on 16 vCPUs (AMD EPYC)."]}